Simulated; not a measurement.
{"formula": "YCoOs", "space_group": "Imma", "property": "altermagnetism and spin splitting", "method": {"name": "r²SCAN", "program": "The DFT code and BoltzTraP2 26.3.1", "known_error": "Its classing of a given order agreed with a second analysis for all 137 antiferromagnets in our tests, and r²SCAN overstated the largest splitting by 40% in the one metal that we set against photoemission (Yang et al., arXiv:2405.12575)."}, "notes": ["The remaining notes are on the crystal's structure and ground state.", "r²SCAN can give a metal moments that are too large, or that the real one lacks, and can choose the wrong order."], "caution": "The crystal's structure or ground state is in some doubt; see the notes after the results.", "structure": {"cell": {"a": 5.131, "b": 5.366, "c": 7.362}, "sites": [["Y", "4e", 0, 0.25, 0.62], ["Co", "4a", 0, 0, 0], ["Os", "4c", 0.25, 0.25, 0.25]], "relaxed_in": "r²SCAN", "starting_structure": "a calculated one, made by putting other elements into a structure from the Materials Project or the Crystallography Open Database and relaxing it with the learned potential PET-OMat"}, "values": {"is_altermagnet": true, "largest_spin_moment_within_a_sphere_μB": 1.64, "wave_type": "d", "mean_splitting_in_the_top_1_eV_of_filled_states_eV": 0.241, "mean_splitting_in_the_bottom_1_eV_of_empty_states_eV": 0.18, "largest_splitting_in_those_filled_states_eV": 1.351, "largest_spin_polarisation_of_a_current_percent": 72, "is_clearly_below_other_sorts_of_order": null, "best_other_order_less_best_altermagnet_meV_per_magnetic_atom": 26}, "ground_state": {"method": "r²SCAN", "program": "dft", "energy_above_hull_meV_per_atom": 0, "magnetic_order": "antiferromagnetic"}, "notes_on_the_results": {"notes": ["In the calculated order, spins are opposed in all of the Co–Co pairs at 2.68 Å. The real crystal's pattern can be another.", "It is an altermagnet, of d-wave type. No translation or inversion takes one spin's atoms to the other's, but a twofold rotation does. So the two spins' bands are split, with a sign that changes across two surfaces through Γ. Of the orders that were searched, the best that isn't an altermagnet lies 26 meV per Co higher. That compares the best order of each sort on the structure and k-points of the search's rougher runs, and so leaves out what each gains by relaxing. An order that alternates from cell to cell is no altermagnet. For each of the 4 distinct ways to double the cell, the one that is most like this order was also run, with no atom moved from this order's own relaxed structure. The lowest of those, which alternates across the (101) planes, lies 66 meV per Co higher. The energy that is given for the best other order counts the lowest of the doubled cells too.", "The splittings leave out spin–orbit coupling, and are between each band and the same band of the other spin at its k-point. A mean splitting is over a mesh of 1,009 k-points that is skewed to keep off the planes where symmetry allows no splitting. The largest splitting found in the top 1 eV of the filled states is 1.35 eV, between −0.88 and +0.47 eV from the Fermi level, at the zone-boundary point k = (0, 0.5, 0.5). Bands are paired in order of energy, which understates a splitting where they cross. By BoltzTraP2, at 300 K and with one relaxation time for both spins, a current is polarised by up to 72%, one way roughly along [0 1 1] and the other way roughly along [0 1 −1]. Here k is in the reciprocal axes of the conventional cell.", "The remaining notes are on the crystal's structure and ground state.", "Against the structure on which the magnetic orders were first compared, the lowest one's relaxation strains the crystal by up to 3.6%."]}, "run_times": {"this_property": ["r²SCAN single point with band energies (6 atoms, 10×10×10 k-mesh, bands at 504 k-points, spin-polarised): 37 s on 16 vCPUs (Intel Xeon).", "BoltzTraP2, band interpolation and Boltzmann transport for one spin (6 atoms, 8 bands, 544 irreducible k-points): 3 s on 16 vCPUs (AMD EPYC).", "r²SCAN single point, 2 runs (spin-polarised): 17 s (6 atoms, 384 k-points) and 27 s (12 atoms, 192 k-points) on 4 vCPUs (AMD EPYC).", "r²SCAN single point, 3 runs (12 atoms, 192 k-points, spin-polarised): 15 to 28 s each on 16 vCPUs, summing to 60 s.", "Together these used 30 vCPU-minutes."]}}